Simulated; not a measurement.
{"formula": "Ti2Mn2Ir2ZnAl", "space_group": "P-4m2", "property": "a calculation that gave no result", "of": {"calculation": "magnetocrystalline anisotropy", "settings": {"functional": "r2SCAN", "self-consistent": false}}, "method": {"name": "magnetocrystalline anisotropy, for the crystal as relaxed in r²SCAN", "program": "dft"}, "notes": ["The remaining notes are on the crystal's structure and ground state.", "r²SCAN can give a metal moments that are too large, or that the real one lacks, and can choose the wrong order."], "structure": {"cell": {"a": 4.408, "c": 5.903}, "sites": [["Ti", "1a", 0, 0, 0], ["Ti", "1c", 0.5, 0.5, 0.5], ["Mn", "2g", 0, 0.5, 0.2431], ["Ir", "2g", 0, 0.5, 0.7433], ["Zn", "1b", 0.5, 0.5, 0], ["Al", "1d", 0, 0, 0.5]], "relaxed_in": "r²SCAN", "starting_structure": "a calculated one from the Open Quantum Materials Database"}, "ground_state": {"method": "r²SCAN", "program": "dft", "energy_above_hull_meV_per_atom": 27, "magnetic_order": "antiferromagnetic"}, "notes_on_the_results": {"notes": ["The anisotropy is not settled, since the spins' response to spin–orbit coupling comes out unstable. An unstable response may be the method's fault, or the calculated collinear order may be no minimum."]}, "run_times": {"this_calculation": ["r²SCAN single point with force-theorem magnetic anisotropy, stopped by an error, 3 runs (16 atoms, 6×6×6 k-mesh, spin-polarised): 2.0 to 3.0 min each on 16 vCPUs (Intel Xeon), summing to 7.5 min."]}}